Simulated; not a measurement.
{"formula": "C4H12O6P2", "space_group": "P-1", "property": "electric field gradients and quadrupole couplings", "method": {"name": "r²SCAN+rVV10", "program": "dft", "known_error": "In our tests on 74 crystals, 83 quadrupole couplings of various elements lay typically 10% from the measured ones, and within 25% four times in five, though small ones can be far off."}, "notes": ["The gradients are for atoms at rest. Vzz is the tensor's principal value of largest size. A coupling is the size of eQVzz/h, for the isotope's tabulated quadrupole moment Q (Stone, IAEA, INDC(NDS)-0833, 2021). A site's number counts its element's sites in the structure's order.", "Our tests had no ²H. Where water or a CH₃, NH₃ or NH₄ group turns, a measured coupling is an average, and can be far smaller.", "The remaining notes are on the crystal's structure and ground state.", "In a crystal of molecules, the gap in r²SCAN+rVV10 was typically 35 to 45% narrower than by G₀W₀ in our tests."], "caution": "Some of these results are doubtful; see the notes after them.", "values": {"sites": {"C1": {"Vzz_1e21_V_per_m2": 1.06, "asymmetry": 0.74}, "C2": {"Vzz_1e21_V_per_m2": 0.54, "asymmetry": 0.8}, "C3": {"Vzz_1e21_V_per_m2": 1.06, "asymmetry": 0.8}, "C4": {"Vzz_1e21_V_per_m2": 0.51, "asymmetry": 0.83}, "H1": {"Vzz_1e21_V_per_m2": 2.54, "asymmetry": 0.1, "isotope": "2H", "quadrupole_coupling_size_MHz": 0.176, "highest_NQR_line_MHz": 0.136}, "H2": {"Vzz_1e21_V_per_m2": 2.73, "asymmetry": 0.04, "isotope": "2H", "quadrupole_coupling_size_MHz": 0.188, "highest_NQR_line_MHz": 0.143}, "H3": {"Vzz_1e21_V_per_m2": 2.39, "asymmetry": 0.15, "isotope": "2H", "quadrupole_coupling_size_MHz": 0.165, "highest_NQR_line_MHz": 0.13}, "H4": {"Vzz_1e21_V_per_m2": 2.71, "asymmetry": 0.02, "isotope": "2H", "quadrupole_coupling_size_MHz": 0.187, "highest_NQR_line_MHz": 0.141}, "H5": {"Vzz_1e21_V_per_m2": 2.73, "asymmetry": 0.04, "isotope": "2H", "quadrupole_coupling_size_MHz": 0.189, "highest_NQR_line_MHz": 0.143}, "H6": {"Vzz_1e21_V_per_m2": 2.71, "asymmetry": 0.04, "isotope": "2H", "quadrupole_coupling_size_MHz": 0.187, "highest_NQR_line_MHz": 0.142}, "H7": {"Vzz_1e21_V_per_m2": 2.76, "asymmetry": 0.04, "isotope": "2H", "quadrupole_coupling_size_MHz": 0.191, "highest_NQR_line_MHz": 0.145}, "H8": {"Vzz_1e21_V_per_m2": 2.73, "asymmetry": 0.03, "isotope": "2H", "quadrupole_coupling_size_MHz": 0.188, "highest_NQR_line_MHz": 0.143}, "H9": {"Vzz_1e21_V_per_m2": 2.55, "asymmetry": 0.14, "isotope": "2H", "quadrupole_coupling_size_MHz": 0.176, "highest_NQR_line_MHz": 0.138}, "H10": {"Vzz_1e21_V_per_m2": 2.31, "asymmetry": 0.14, "isotope": "2H", "quadrupole_coupling_size_MHz": 0.16, "highest_NQR_line_MHz": 0.125}, "H11": {"Vzz_1e21_V_per_m2": 2.69, "asymmetry": 0.03, "isotope": "2H", "quadrupole_coupling_size_MHz": 0.186, "highest_NQR_line_MHz": 0.141}, "H12": {"Vzz_1e21_V_per_m2": 2.74, "asymmetry": 0.03, "isotope": "2H", "quadrupole_coupling_size_MHz": 0.19, "highest_NQR_line_MHz": 0.144}, "P1": {"Vzz_1e21_V_per_m2": -5.28, "asymmetry": 0.44}, "P2": {"Vzz_1e21_V_per_m2": -5.06, "asymmetry": 0.38}, "O1": {"Vzz_1e21_V_per_m2": 11.3, "asymmetry": 0.71, "Vzz_axis": "at 34° to the line to its nearest atom, an H", "isotope": "17O", "quadrupole_coupling_size_MHz": 7.0, "highest_NQR_line_MHz": 1.94}, "O2": {"Vzz_1e21_V_per_m2": 11.2, "asymmetry": 0.77, "Vzz_axis": "at 33° to the line to its nearest atom, an H", "isotope": "17O", "quadrupole_coupling_size_MHz": 6.92, "highest_NQR_line_MHz": 1.9}, "O3": {"Vzz_1e21_V_per_m2": 8.2, "asymmetry": 0.45, "Vzz_axis": "towards a neighbouring P", "isotope": "17O", "quadrupole_coupling_size_MHz": 5.08, "highest_NQR_line_MHz": 1.47}, "O4": {"Vzz_1e21_V_per_m2": 8.52, "asymmetry": 0.4, "Vzz_axis": "towards a neighbouring P", "isotope": "17O", "quadrupole_coupling_size_MHz": 5.27, "highest_NQR_line_MHz": 1.54}, "O5": {"Vzz_1e21_V_per_m2": 11.7, "asymmetry": 0.68, "Vzz_axis": "at 33° to the line to its nearest atom, an H", "isotope": "17O", "quadrupole_coupling_size_MHz": 7.22, "highest_NQR_line_MHz": 2.02}, "O6": {"Vzz_1e21_V_per_m2": 11.2, "asymmetry": 0.71, "Vzz_axis": "at 33° to the line to its nearest atom, an H", "isotope": "17O", "quadrupole_coupling_size_MHz": 6.96, "highest_NQR_line_MHz": 1.93}}}, "structure": {"cell": {"a": 5.787, "b": 8.994, "c": 9.278, "alpha": 62.4, "beta": 87.35, "gamma": 88.7}, "sites": [["C", "2i", 0.0788, 0.0252, 0.0485], ["C", "2i", 0.212, 0.1853, 0.9371], ["C", "2i", 0.3866, 0.5362, 0.515], ["C", "2i", 0.4293, 0.6944, 0.5316], ["H", "2i", 0.0356, 0.3653, 0.1807], ["H", "2i", 0.0247, 0.9566, 0.8592], ["H", "2i", 0.1017, 0.0933, 0.5526], ["H", "2i", 0.0941, 0.2896, 0.8711], ["H", "2i", 0.2003, 0.9234, 0.1136], ["H", "2i", 0.2723, 0.565, 0.4146], ["H", "2i", 0.2983, 0.4421, 0.6252], ["H", "2i", 0.3182, 0.1652, 0.847], ["H", "2i", 0.3669, 0.5285, 0.0941], ["H", "2i", 0.3889, 0.9112, 0.7476], ["H", "2i", 0.436, 0.3267, 0.3819], ["H", "2i", 0.4879, 0.798, 0.4154], ["P", "2i", 0.1837, 0.7686, 0.6003], ["P", "2i", 0.4034, 0.2531, 0.04], ["O", "2i", 0.0159, 0.2034, 0.517], ["O", "2i", 0.1176, 0.6201, 0.7713], ["O", "2i", 0.2353, 0.9275, 0.611], ["O", "2i", 0.2899, 0.3503, 0.1204], ["O", "2i", 0.4041, 0.6399, 0.0886], ["O", "2i", 0.5138, 0.0856, 0.1656]], "relaxed_in": "r²SCAN+rVV10", "starting_structure": "a measured one from the Crystallography Open Database"}, "ground_state": {"method": "r²SCAN+rVV10", "program": "dft", "energy_above_hull_meV_per_atom": 18, "magnetic_order": "none"}, "notes_on_the_results": {"notes": ["By Löwdin's projections, O1's p orbital along the axis of Vzz holds 1.47 electrons, and the two across it 1.80 each on average; O5's p orbital along the axis of Vzz holds 1.46 electrons, and the two across it 1.81 each on average; O6's p orbital along the axis of Vzz holds 1.47 electrons, and the two across it 1.80 each on average. These counts move charge from anions to cations, so they compare only between sites with like neighbours, and to about 0.03 electron. In our tests such counts followed large changes of a gradient, but not always those of about 10%.", "Where the asymmetry is near 1, Vzz's sign and axis say little.", "The remaining notes are on the crystal's structure and ground state.", "Its volume ends 6% smaller than in the measured structure from which it began. The calculation leaves out thermal and zero-point expansion."]}, "run_times": {"this_property": ["r²SCAN+rVV10 single point with electric field gradients (48 atoms, 96 k-points): 11 s on 16 vCPUs (AMD EPYC).", "r²SCAN+rVV10 single point (48 atoms, 96 k-points): 30 s on 16 vCPUs (AMD EPYC).", "Together these used 11 vCPU-minutes."]}}